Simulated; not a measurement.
{"formula": "BaAl2Si2", "space_group": "Pnma", "property": "Bader charges", "method": {"name": "r²SCAN, with Bader's analysis of the density", "program": "our DFT code", "known_error": "In our tests on over 100 crystals, our DFT code's and VASP's mean charges of an element differed by 0.01 e in the median, and by about 0.3 e at most, in perchlorates, where our DFT code's match a calculation with all the electrons."}, "notes": ["Sites are numbered by element in the order of the structure's list, and are given only where an element's atoms differ by 0.05 e or more.", "A Bader charge is not an oxidation state: in a salt it's usually smaller, and in an alloy it also counts how the atoms share the space.", "Our own script averages the atoms' charges, and gives any maximum of the density on a bond between two like atoms of a non-metal or metalloid to those atoms.", "Electrons between the atoms, as in an electride, count as an atom's unless the density has a maximum there."], "values": {"mean_charges_e": {"Ba": 1.27, "Al": 1.68, "Si": -2.32}, "charges_of_unlike_sites_e": {"Si1": -2.29, "Si2": -2.35}, "mean_basin_volumes_Å3": {"Ba": 26.6, "Al": 9.7, "Si": 35.6}}, "structure": {"cell": {"a": 10.155, "b": 4.235, "c": 10.898}, "sites": [["Ba", "4c", 0.2477, 0.25, 0.1751], ["Al", "4c", 0.0408, 0.25, 0.8824], ["Al", "4c", 0.1005, 0.25, 0.4528], ["Si", "4c", 0.3539, 0.25, 0.4589], ["Si", "4c", 0.477, 0.25, 0.844]], "relaxed_in": "r²SCAN", "starting_structure": "a measured one from the Crystallography Open Database"}, "ground_state": {"method": "r²SCAN", "program": "our DFT code", "energy_above_hull_meV_per_atom": 0, "magnetic_order": "none"}, "run_times": {"this_property": ["Our DFT code, r²SCAN single point with Bader charges (20 atoms, 216 k-points): 10 s on 16 vCPUs (AMD EPYC)."]}}